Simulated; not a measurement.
{"formula": "Mg4Pd15Bi", "space_group": "P4/mmm", "property": "plasma frequency and Fermi velocity", "method": {"name": "r²SCAN", "program": "The DFT code and BoltzTraP2 26.3.1", "known_error": "In our tests on 28 metals, its plasma frequencies missed the measured ones by 13% in the median and were mostly too high, most of all in the magnets Fe and FeSn, at 1.7 and 2.6 times the measured."}, "notes": ["BoltzTraP2 interpolated the bands from 7854 irreducible k-points. The sums over the Fermi surface are at 300 K, without spin–orbit coupling. The plasma frequency is Drude's, unscreened. All electrons are taken to have one mean free path λ, which isn't calculated. Correlations that make electrons heavier are left out."], "values": {"plasma_frequency_eV": 3.86, "rms_fermi_velocity_1e5_m_per_s": 3.42, "resistivity_times_mean_free_path_1e-16_ohm_m2": 14.6, "lowest_plasma_frequency_eV": 3.48, "highest_plasma_frequency_eV": 4.03, "resistivity_times_mean_free_path_along_best_axis_1e-16_ohm_m2": 13.1, "resistivity_times_mean_free_path_along_worst_axis_1e-16_ohm_m2": 19.2}, "structure": {"cell": {"a": 3.98, "c": 19.684}, "sites": [["Mg", "2g", 0, 0, 0.2066], ["Mg", "2g", 0, 0, 0.4017], ["Pd", "1c", 0.5, 0.5, 0], ["Pd", "2e", 0, 0.5, 0.5], ["Pd", "2h", 0.5, 0.5, 0.206], ["Pd", "2h", 0.5, 0.5, 0.4026], ["Pd", "4i", 0, 0.5, 0.1074], ["Pd", "4i", 0, 0.5, 0.3045], ["Bi", "1a", 0, 0, 0]], "relaxed_in": "r²SCAN", "starting_structure": "a calculated one from the Alexandria database"}, "ground_state": {"method": "r²SCAN", "program": "dft", "energy_above_hull_meV_per_atom": 10, "magnetic_order": "none"}, "notes_on_the_results": {"notes": ["The plasma frequency is 4.03 eV in the ab plane and 3.48 along c, with a root mean square of 3.86. On their own k-mesh, these sums have 0.76 states per eV and atom at the Fermi level.", "The resistivity times λ is 13.1 × 10⁻¹⁶ Ω m² in the ab plane and 19.2 along c, with a harmonic mean of 14.6."]}, "run_times": {"this_property": ["r²SCAN single point with band energies, 34 runs (20 atoms, 144 k-points): from 20 s (bands at 40 k-points) to 2.3 min (bands at 320 k-points) on 16 vCPUs, summing to 38 min.", "BoltzTraP2, band interpolation and Boltzmann transport, 6 runs (20 atoms, 14 bands): from 6 s (40 irreducible k-points) to 89 s (2,975 irreducible k-points) on 4 vCPUs (AMD EPYC), summing to 2.2 min.", "BoltzTraP2, band interpolation and Boltzmann transport (20 atoms, 14 bands, 7,854 irreducible k-points): 5.2 min on 32 vCPUs (AMD EPYC).", "Together these used 13 vCPU-hours."]}}